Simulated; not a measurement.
{"formula": "C16H6Cl2N4", "space_group": "P2_1/c", "property": "refractive index and optical absorption", "method": {"name": "r²SCAN+rVV10 by independent particles, moved to HSE06's gap, without excitons, local fields, phonons or spin–orbit coupling", "program": "dft", "known_error": "In our tests on three crystals of molecules or rare-gas atoms the refractive index was 6 to 9% too high, partly because their relaxed cells are denser than the measured ones."}, "notes": ["Local fields, which are strong in a molecule or a molecular ion, would lower the index most along its bonds, and can halve the birefringence.", "The onsets rest on HSE06's gap, which is too narrow in such crystals, and leave out excitons, which lower a real edge and so take back much of that error, or reverse it. In our two tests, that gap lay 0.3 and 0.4 eV above the measured edge of absorption.", "Coordinates of k are in the reciprocal axes of the conventional cell."], "caution": "The crystal's structure or ground state is in some doubt; see the notes after the results.", "structure": {"cell": {"a": 3.69, "b": 19.114, "c": 8.999, "beta": 104.12}, "sites": [["C", "4e", 0.0477, 0.1445, 0.0205], ["C", "4e", 0.0729, 0.068, 0.812], ["C", "4e", 0.098, 0.5017, 0.1181], ["C", "4e", 0.1169, 0.5485, 0.9878], ["C", "4e", 0.1419, 0.618, 0.7937], ["C", "4e", 0.1584, 0.6943, 0.5804], ["C", "4e", 0.1621, 0.0824, 0.9691], ["C", "4e", 0.2531, 0.6803, 0.7351], ["H", "4e", 0.2405, 0.7433, 0.5374], ["H", "4e", 0.329, 0.0456, 0.0487], ["H", "4e", 0.4158, 0.7176, 0.8146], ["N", "4e", 0.1996, 0.0056, 0.7653], ["N", "4e", 0.2407, 0.6078, 0.9504], ["Cl", "4e", 0.1676, 0.1607, 0.2153]], "relaxed_in": "r²SCAN+rVV10", "starting_structure": "a measured one from the Crystallography Open Database"}, "values": {"refractive_index_at_long_wavelengths": 2.25, "electronic_permittivity": 5.06, "refractive_index_at_589_nm": 2.95, "refractive_index_at_589_nm_by_polarisation": {"nearly perpendicular to the bc plane": 1.88, "along b": 2.97, "at 4° from c": 3.7}, "birefringence_at_long_wavelengths": 0.937, "birefringence_at_589_nm": 1.82, "abbe_number": null, "onset_of_direct_absorption_at_1_per_μm_eV": 2.3, "onset_above_band_gap_eV": 0.14, "onset_of_direct_absorption_at_10_per_μm_eV": 2.3, "direct_absorption_at_589_nm_per_μm": 0, "efficiency_of_an_ideal_solar_cell_0.5_μm_thick_by_direct_absorption_percent": 15.2}, "ground_state": {"method": "r²SCAN+rVV10", "program": "dft", "energy_above_hull_meV_per_atom": 372, "magnetic_order": "none"}, "notes_on_the_results": {"notes": ["Every transition is moved up by 0.56 eV, which makes the least direct gap 2.30 eV, as in HSE06. The band gap in HSE06 is 2.17 eV, and without phonons nothing is absorbed between the two.", "The transition across r²SCAN+rVV10's least direct gap, at the zone-boundary point k = (0, 0.5, 0.5), is allowed: its Kane energy 2|p|²/m is 1.45 eV, as a mean over polarisations. Several states lie at each end, and the Kane energy is summed over those at one end.", "Some polarisation reaches 1 per μm at 2.30 eV, and at 2.70 eV all of them do, a spread of 0.40 eV. The first polarisation lies at 20° from c and the last perpendicular to the bc plane, 70° apart.", "Up to 9 eV, the mean ε₂, smoothed by 0.1 eV, has 6 peaks, of which the lowest in energy and the most prominent are 7.5 at 2.4 eV, 9.4 at 2.8 eV, 4.3 at 4.1 eV and 3.2 at 5.9 eV.", "The mean index doesn't rise from 656 nm to 486, where it is 2.66 and 2.59, so it has no Abbe number.", "Sunlight (AM1.5G) offers 11.2 mA/cm² above the band gap of 2.17 eV, of which a film 500 nm thick on a mirror, with no reflection at its front, absorbs 8.9 by direct transitions. With only the radiative loss of a perfect absorber with that gap, a film's efficiency would be 15.2%.", "The remaining notes are on the crystal's structure and ground state.", "Its volume ends 6% smaller than in the measured structure from which it began. The calculation leaves out thermal and zero-point expansion.", "In our tests on crystals of molecules, so narrow a gap in r²SCAN+rVV10 was typically 25 to 40% narrower than HSE06's, which may itself be too narrow."]}, "run_times": {"this_property": ["HSE06 single point with band energies (56 atoms, 18 k-points, bands at 7 k-points): 66 s on 32 vCPUs (Intel Xeon).", "r²SCAN+rVV10 single point with independent-particle optics (56 atoms, 28 k-points, 247 bands, k·p interpolation between the k-points): 49 s on 16 vCPUs (Intel Xeon).", "r²SCAN+rVV10 single point with independent-particle optics (56 atoms, 28 k-points, 1 k-point for the optics, 74 empty bands): 41 s on 16 vCPUs (Intel Xeon).", "Together these used 59 vCPU-minutes."]}}